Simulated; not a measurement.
{"formula": "SmCo2In", "space_group": "Pmma", "property": "surface energy and work function", "of": {"face": "(1 0 0)", "termination": "half a plane of Co, with SmCoIn at 1.26 Å beneath it as cut"}, "method": {"name": "r²SCAN on a slab", "program": "our DFT code", "known_error": "In our r²SCAN tests on four faces of Fe and Ni, work functions were 0.25 to 1.0 eV too low, and Fe's mean surface energy matched measurement; other magnets' are untested."}, "notes": ["The slab was started in the crystal's magnetic order, and no other was tried at the face.", "The surface stress is rough: in our test on one face of a metal, it went from 0.8 to 1.9 N/m with the mesh and the thickness.", "The moments are sizes, for each element's outermost atoms, however deep those lie. Each is within a sphere whose radius is about 0.4 of its atom's shortest bond, so a change in that bond at the face changes the value by that alone.", "The cut leaves half of one plane on each side, and a face that ends in a whole plane can have very different values.", "The cut breaks 13.5 Co–Co (2.44 to 2.78 Å), 13.5 Sm–Co (2.99 to 3.22 Å), 13.5 Sm–In (3.25 Å), 3.4 Co–In (2.84 Å) and 3.4 In–In (3.42 Å) bonds per nm², for the two new faces together.", "The slab is bare and stoichiometric. A learned potential (PET-OMat) chose its cut and starting positions, from which r²SCAN relaxed it. A reconstruction may have been missed, and no other thickness was tried.", "The remaining notes are on the crystal's structure and ground state.", "Sm is calculated as trivalent, with its 4f electrons held in the core, so their moment and levels are left out. Its PAW file is pslibrary's, regenerated with an added f projector that was set by agreement with VASP.", "r²SCAN puts the magnetic metals Cr, Fe and Co too low in energy beside many of their compounds, so one that has been made can seem unstable, most of all where that element is among its competing phases.", "r²SCAN can give a metal moments that are too large, or that the real one lacks, and can choose the wrong order."], "caution": "The crystal's structure or ground state is in some doubt; see the notes after the results.", "values": {"surface_energy_J_per_m2": 1.38, "work_function_eV": 3.8, "tensile_surface_stress_averaged_over_directions_N_per_m": 1.9, "outer_atoms_move_out_from_slab_middle_A": {"Co": -0.26}, "moment_within_spheres_of_topmost_atoms_μB": {"Co": 2.04}, "their_moment_within_spheres_in_the_crystal_μB": {"Co": 1.93}}, "structure": {"cell": {"a": 5.05, "b": 4.01, "c": 7.398}, "sites": [["Sm", "2e", 0.25, 0, 0.2942], ["Co", "2b", 0, 0.5, 0], ["Co", "2e", 0.25, 0, 0.9221], ["In", "2f", 0.25, 0.5, 0.656]], "relaxed_in": "r²SCAN", "starting_structure": "a calculated one from the Materials Project", "slab": {"atoms": 48, "thickness_A": 15.1, "surface_cell": {"a": 4.01, "b": 14.8, "gamma": 90.0}}}, "ground_state": {"method": "r²SCAN", "program": "our DFT code", "energy_above_hull_meV_per_atom": 43, "magnetic_order_without_4f_moments": "antiferromagnetic", "kind_of_order_is_decided_in_this_method": false}, "notes_on_the_results": {"notes": ["Another cut of this face gives 1.39 J/m², as the mean of its two sides.", "The remaining notes are on the crystal's structure and ground state.", "The magnetic order is undecided, since the lowest states are too close to rank with confidence."]}, "run_times": {"this_property": ["The learned potential PET-OMat, first guess at the structure, which DFT may not use (16 atoms): 8 s on 4 vCPUs (AMD EPYC).", "The learned potential PET-OMat, screening and relaxations of candidate slabs, 3 runs (at most 96 atoms): from 66 s (1 face) to 4.8 min (13 faces) on 16 vCPUs (AMD EPYC), summing to 7.7 min.", "Our DFT code, r²SCAN relaxation in a fixed cell, 4 runs (spin-polarised, cell with vacuum): from 60 s (16 atoms, 72 k-points, 4 steps) to 10 min (48 atoms, 27 k-points, 10 steps) on 16 vCPUs (AMD EPYC), summing to 19 min.", "Our DFT code, r²SCAN single point, 7 runs (spin-polarised): from 40 s (16 atoms, 770 k-points) to 10 min (48 atoms, 56 k-points, cell with vacuum) on 16 vCPUs (AMD EPYC), summing to 31 min.", "Together these used 15 vCPU-hours.", "These runs were for 4 cuts of its faces together."]}}